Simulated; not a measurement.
{"material": "amorphous SiO₂/largely crystalline HfO₂ with an oxide layer of 50% Ga and 50% Yb", "family": "dipole layers between amorphous silica and largely crystalline hafnia", "design": {"dopant": "Ga", "codopant": "Yb", "share": 50}, "added_cations_1e14_per_cm2": {"Ga": 3.63, "Yb": 3.63}, "method": "Learned potentials made this structure. NEP89 quenched the two films, and PET-MAD relaxed them, and then, with every mass set to 25 u, melted the middle of the stack at 5000 K, held it at 3200 K for 4.5 ps, cooled it to 1400 K in 9 ps and then to 100 K, and relaxed it. r²SCAN in VASP at 420 eV (PAW, Γ point, dipole correction) then relaxed it for up to 12 steps, towards 0.12 eV/Å. Atoms tagged 0 stayed where the potentials put them, and those tagged 2 moved as one body. A threshold shift is the vacuum step of a blank, which is the same stack with a layer of HfO₂, less this stack's. The learned potential is poor for open 4f shells, so it melted Lu in place of Yb, and only the DFT relaxation tells the two apart. There Yb is trivalent, with its 4f electrons held in the core, so their levels are left out of the gap. Our DFT code has no PAW file of Eu, Gd or Yb with 4f in the core, so VASP calculated these cells. The undoped ones are our DFT code's.", "check_against_measurements": "This method missed its check: for six elements, differences between mean shifts were 0.32 V off, where 0.25 was allowed and predicting no change gives 0.44. That supports a large change's direction, and not its size. The other quantities are unchecked. No measured shift was compared for Ga. No measured shift was compared for Yb.", "limits": "There is no silicon channel, gate metal or fixed charge, and the layer was put at the interface by hand. The potentials have no explicit long-range electrostatics. PET-MAD's energies favour large dipoles more than r²SCAN's do, so it probably exaggerates differences between layers. The slab's free faces can set its gap. The melt's height is fixed by an assumed volume for each oxide, which the added thickness mostly repeats.", "note": "This is one small glass. Its step scatters from glass to glass by 0.6 to 1.2 V, depending on the layer, so only the mean of many is a prediction. A state's shares are of its weight inside VASP's PAW spheres, and another division would give other shares.", "zero_of_the_shifts": "The blank only adds HfO₂ to HfO₂, which should shift nothing, yet its vacuum step lies 0.26 ± 0.05 V from that of the stack with no layer, for an unknown cause. So the zero of these shifts is unsure by about that much, and those from the blank were mostly more negative than the measured ones.", "threshold_shift_of_all_cells_V": {"mean": 0.029, "standard_error": 0.077, "cells": 128, "mean_from_the_stack_with_no_layer": 0.294}, "r2SCAN": {"vacuum_step_hafnia_less_silica_eV": -1.021, "slab_gap_eV": 3.712, "highest_filled_state_shares": {"Si": 0.0, "O": 0.92, "Hf": 0.08, "Ga": 0.0, "Yb": 0.0}, "lowest_empty_state_shares": {"Si": 0.04, "O": 0.39, "Hf": 0.21, "Ga": 0.25, "Yb": 0.11}, "threshold_shift_V": -0.911, "largest_force_left_eV_per_angstrom": 0.126, "dopants": {"Ga": {"effective_coordination_number": 3.87, "oxygen_bond_angstrom": 1.847, "share_of_its_oxygens_on_Si": 0.67, "share_of_its_oxygens_on_Hf": 0.33}, "Yb": {"effective_coordination_number": 5.47, "oxygen_bond_angstrom": 2.217, "share_of_its_oxygens_on_Si": 0.67, "share_of_its_oxygens_on_Hf": 0.38}}, "Si_O_Si_bridges": 38, "oxygens_on_one_Si": 20, "O_O_bonds": 0}, "structure_from_the_learned_potentials": {"cell_angstrom": [10.5, 10.5, 29.0], "elements": "Si O O O O Si Si O O O Si O Si O O Si Si O Si Si O O O O O O O Si O O Si O O O O O O O Si O Si Si O O Si O Si O O O O Si O O O O Si O O O Si O O Si O O Si O O Si Si Si O Hf Hf O O O O O O O O Hf O Hf O O O O O Hf O Hf O Hf O O O O O Hf Hf O O Hf Hf O O O O O Hf Hf O O O O Hf Hf O O O O Hf Hf O O O O Hf Hf O O Hf Hf O Hf Hf O O O Hf O Ga Yb O Yb Ga O O O Yb O O Ga Ga O O O Yb O O O", "tags": "00000101101101110010101010110010110000110110010101101101111000011010010022122212111111222121212112212111221211122211112212211211122222211221221111111111111111111111", "positions_angstrom": [[2.89, 8.423, 5.991], [7.888, 6.806, 6.34], [8.286, 2.009, 7.318], [9.665, 8.575, 5.843], [4.387, 8.602, 5.416], [8.967, 2.002, 18.734], [6.776, 9.222, 8.873], [4.211, 3.526, 9.932], [3.925, 2.305, 13.441], [8.072, 8.752, 8.009], [0.569, 10.417, 12.76], [0.289, 5.126, 10.108], [1.938, 3.24, 7.058], [7.24, 0.002, 9.784], [4.566, 6.454, 10.589], [9.16, 5.142, 10.051], [1.843, 8.073, 8.532], [3.144, 2.26, 6.579], [9.119, 6.099, 12.82], [1.388, 6.0, 6.533], [6.243, 2.18, 10.703], [4.971, 0.527, 5.826], [1.552, 1.105, 13.331], [1.742, 9.541, 5.634], [5.962, 7.6, 12.612], [8.966, 5.626, 8.528], [8.574, 6.14, 11.259], [1.616, 5.606, 12.726], [0.643, 9.047, 7.991], [0.4, 2.81, 6.754], [0.755, 1.159, 10.182], [2.182, 4.626, 6.296], [3.945, 8.777, 11.38], [8.569, 3.722, 10.423], [7.006, 9.18, 5.581], [5.868, 2.868, 6.27], [1.496, 6.551, 8.065], [10.315, 5.756, 6.236], [2.474, 8.128, 11.605], [6.258, 8.201, 9.991], [8.16, 8.385, 6.415], [6.758, 0.683, 11.171], [7.913, 1.166, 12.25], [10.125, 0.452, 6.364], [8.85, 5.644, 6.904], [2.296, 0.66, 10.245], [0.329, 9.528, 6.454], [1.831, 7.982, 10.142], [4.987, 1.571, 8.33], [0.796, 2.666, 10.825], [2.661, 6.843, 12.579], [9.874, 1.693, 7.335], [10.445, 0.284, 11.305], [5.536, 0.058, 11.933], [2.157, 7.042, 5.556], [9.081, 4.527, 13.34], [5.288, 7.76, 11.195], [2.304, 4.673, 11.41], [8.384, 7.055, 13.89], [5.635, 9.435, 7.746], [4.702, 1.822, 6.737], [6.578, 3.609, 8.632], [3.113, 8.473, 7.608], [5.018, 3.482, 13.815], [9.91, 9.983, 13.752], [1.97, 3.516, 8.643], [1.384, 3.964, 10.112], [10.328, 1.296, 8.82], [8.047, 4.34, 6.44], [5.462, 2.725, 9.373], [7.188, 3.207, 7.162], [5.518, 9.542, 6.133], [3.538, 1.966, 21.756], [0.037, 0.496, 23.149], [5.418, 7.426, 17.823], [7.033, 1.966, 21.761], [5.283, 4.453, 23.526], [5.288, 6.895, 23.577], [5.352, 8.586, 19.814], [5.289, 9.703, 23.522], [1.847, 8.57, 19.881], [8.977, 5.464, 19.179], [8.639, 8.582, 19.934], [3.528, 9.972, 19.378], [5.304, 3.404, 19.921], [7.392, 2.968, 16.089], [0.034, 4.494, 21.569], [0.032, 7.217, 21.764], [0.043, 9.745, 21.565], [0.913, 5.798, 16.886], [1.79, 9.7, 23.52], [5.204, 2.206, 18.228], [3.535, 4.495, 21.571], [3.613, 4.775, 19.499], [0.036, 1.969, 21.763], [7.068, 4.803, 19.392], [3.54, 3.544, 17.813], [3.536, 7.215, 21.766], [8.784, 4.454, 23.525], [8.371, 3.044, 19.819], [7.04, 7.213, 21.758], [1.82, 2.179, 18.239], [9.306, 6.201, 17.498], [1.76, 9.292, 12.485], [1.79, 1.642, 23.573], [3.538, 0.496, 23.148], [5.461, 10.086, 15.832], [8.782, 6.898, 23.584], [6.525, 2.97, 14.2], [6.312, 9.424, 17.609], [7.836, 1.712, 17.604], [3.542, 9.74, 21.566], [7.036, 5.747, 23.153], [8.784, 3.084, 22.051], [2.078, 5.973, 19.563], [4.483, 4.45, 14.936], [5.591, 7.968, 15.618], [7.295, 6.657, 17.619], [7.035, 0.498, 23.152], [8.785, 8.333, 22.049], [9.003, 0.48, 19.369], [1.783, 4.45, 23.525], [8.79, 9.706, 23.517], [5.357, 5.954, 19.368], [10.461, 9.465, 19.484], [1.785, 8.331, 22.049], [10.482, 8.004, 18.003], [3.536, 8.674, 17.87], [1.442, 0.38, 19.085], [5.284, 1.647, 23.579], [5.285, 3.086, 22.051], [5.289, 8.332, 22.05], [1.78, 6.892, 23.579], [7.036, 9.743, 21.568], [0.031, 5.746, 23.154], [7.024, 9.857, 19.47], [3.554, 0.999, 17.981], [1.786, 3.084, 22.049], [3.533, 5.745, 23.156], [1.795, 2.622, 15.932], [8.784, 1.646, 23.578], [7.037, 4.491, 21.57], [1.955, 7.217, 18.134], [6.452, 3.891, 17.656], [8.41, 0.485, 13.947], [7.606, 3.368, 12.198], [5.731, 1.574, 16.319], [3.484, 0.475, 12.01], [6.787, 7.928, 14.177], [1.606, 4.725, 14.064], [3.725, 0.012, 14.958], [0.217, 6.403, 12.618], [2.823, 4.762, 16.082], [5.482, 0.698, 19.561], [3.686, 6.23, 17.383], [4.249, 4.827, 11.157], [2.733, 1.524, 14.757], [8.874, 4.476, 16.277], [7.04, 9.883, 14.539], [10.341, 2.444, 18.014], [10.351, 3.625, 15.012], [8.898, 2.024, 14.893], [5.447, 4.267, 12.422], [2.108, 3.18, 19.886]]}, "structure_after_r2SCAN": {"cell_angstrom": [10.5, 10.5, 29.0], "elements": "Si O O O O Si Si O O O Si O Si O O Si Si O Si Si O O O O O O O Si O O Si O O O O O O O Si O Si Si O O Si O Si O O O O Si O O O O Si O O O Si O O Si O O Si O O Si Si Si O Hf Hf O O O O O O O O Hf O Hf O O O O O Hf O Hf O Hf O O O O O Hf Hf O O Hf Hf O O O O O Hf Hf O O O O Hf Hf O O O O Hf Hf O O O O Hf Hf O O Hf Hf O Hf Hf O O O Hf O Ga Yb O Yb Ga O O O Yb O O Ga Ga O O O Yb O O O", "tags": "00000101101101110010101010110010110000110110010101101101111000011010010022122212111111222121212112212111221211122211112212211211122222211221221111111111111111111111", "positions_angstrom": [[2.89, 8.423, 5.991], [7.888, 6.806, 6.34], [8.286, 2.009, 7.318], [9.665, 8.575, 5.843], [4.387, 8.602, 5.416], [9.03, 1.729, 18.352], [6.776, 9.222, 8.873], [4.196, 3.507, 9.86], [3.951, 2.3, 13.231], [8.072, 8.752, 8.009], [0.582, 10.313, 12.68], [0.3, 5.067, 10.1], [1.938, 3.24, 7.058], [7.261, 0.016, 9.721], [4.511, 6.459, 10.408], [9.18, 5.038, 9.998], [1.843, 8.073, 8.532], [3.144, 2.26, 6.579], [9.177, 5.937, 12.781], [1.388, 6.0, 6.533], [6.223, 2.138, 10.692], [4.971, 0.527, 5.826], [1.497, 1.061, 13.215], [1.742, 9.541, 5.634], [6.021, 7.36, 12.477], [8.966, 5.626, 8.528], [8.552, 5.944, 11.253], [1.64, 5.521, 12.649], [0.643, 9.047, 7.991], [0.4, 2.81, 6.754], [0.771, 1.094, 10.157], [2.182, 4.626, 6.296], [3.982, 8.699, 11.39], [8.644, 3.574, 10.267], [7.006, 9.18, 5.581], [5.868, 2.868, 6.27], [1.496, 6.551, 8.065], [10.315, 5.756, 6.236], [2.505, 8.051, 11.59], [6.297, 8.183, 9.973], [8.16, 8.385, 6.415], [6.784, 0.647, 11.121], [7.96, 1.104, 12.165], [10.125, 0.452, 6.364], [8.85, 5.644, 6.904], [2.302, 0.569, 10.219], [0.329, 9.528, 6.454], [1.847, 7.953, 10.136], [4.987, 1.571, 8.33], [0.834, 2.596, 10.824], [2.696, 6.754, 12.551], [9.874, 1.693, 7.335], [10.443, 0.176, 11.232], [5.595, -0.047, 11.87], [2.157, 7.042, 5.556], [9.209, 4.355, 13.238], [5.297, 7.679, 11.115], [2.331, 4.634, 11.337], [8.42, 6.842, 13.876], [5.635, 9.435, 7.746], [4.702, 1.822, 6.737], [6.578, 3.609, 8.632], [3.113, 8.473, 7.608], [5.063, 3.464, 13.586], [9.943, 9.808, 13.669], [1.97, 3.516, 8.643], [1.391, 3.902, 10.104], [10.328, 1.296, 8.82], [8.047, 4.34, 6.44], [5.466, 2.713, 9.364], [7.188, 3.207, 7.162], [5.518, 9.542, 6.133], [3.613, 1.654, 21.36], [0.112, 0.184, 22.753], [5.465, 7.214, 17.468], [7.109, 1.654, 21.364], [5.358, 4.142, 23.13], [5.364, 6.583, 23.181], [5.435, 8.301, 19.426], [5.365, 9.391, 23.126], [1.901, 8.287, 19.502], [8.863, 5.354, 18.797], [8.708, 8.336, 19.544], [3.584, 9.706, 19.007], [5.362, 3.115, 19.568], [7.411, 2.79, 15.812], [0.11, 4.182, 21.173], [0.107, 6.905, 21.368], [0.118, 9.433, 21.169], [0.934, 5.533, 16.552], [1.865, 9.388, 23.124], [5.267, 1.929, 17.888], [3.61, 4.183, 21.174], [3.705, 4.536, 19.133], [0.111, 1.657, 21.367], [7.117, 4.477, 19.108], [3.628, 3.275, 17.492], [3.611, 6.903, 21.37], [8.859, 4.142, 23.128], [8.509, 2.791, 19.458], [7.115, 6.901, 21.362], [1.889, 1.901, 17.904], [9.263, 6.077, 17.115], [1.784, 9.206, 12.459], [1.865, 1.33, 23.176], [3.614, 0.184, 22.751], [5.418, 9.899, 15.528], [8.857, 6.586, 23.188], [6.55, 2.909, 13.968], [6.299, 9.261, 17.266], [7.785, 1.474, 17.332], [3.617, 9.428, 21.169], [7.111, 5.435, 22.757], [8.859, 2.772, 21.655], [2.14, 5.682, 19.219], [4.542, 4.453, 14.692], [5.45, 7.811, 15.332], [7.36, 6.684, 17.016], [7.11, 0.186, 22.756], [8.86, 8.022, 21.652], [9.092, 0.21, 18.974], [1.858, 4.138, 23.129], [8.865, 9.394, 23.121], [5.486, 5.684, 18.975], [10.528, 9.208, 19.11], [1.86, 8.019, 21.652], [10.545, 7.775, 17.628], [3.567, 8.431, 17.5], [1.54, 0.116, 18.756], [5.359, 1.335, 23.183], [5.36, 2.774, 21.655], [5.364, 8.02, 21.654], [1.855, 6.58, 23.182], [7.112, 9.431, 21.172], [0.106, 5.434, 22.758], [7.087, 9.606, 19.099], [3.624, 0.72, 17.582], [1.862, 2.772, 21.653], [3.608, 5.433, 22.76], [1.866, 2.458, 15.729], [8.859, 1.334, 23.182], [7.112, 4.179, 21.174], [1.983, 6.946, 17.811], [6.467, 3.66, 17.346], [8.438, 0.309, 13.82], [7.683, 3.313, 12.062], [5.751, 1.373, 15.953], [3.553, 0.351, 11.973], [6.808, 7.713, 14.059], [1.633, 4.559, 13.919], [3.768, -0.104, 14.463], [0.248, 6.338, 12.565], [2.862, 4.554, 15.836], [5.512, 0.417, 19.223], [3.729, 5.978, 17.128], [4.257, 4.842, 11.038], [2.786, 1.435, 14.52], [8.854, 4.292, 16.051], [7.066, 9.672, 14.355], [10.394, 2.134, 17.577], [10.412, 3.439, 14.926], [8.94, 1.858, 14.73], [5.524, 4.271, 12.226], [2.173, 2.907, 19.518]]}, "run_times": ["melt and quench of 2 cells with the learned potential PET-MAD, 64 runs (164 atoms): 2,583 to 5,877 s each on 4 vCPUs (AMD EPYC, Intel Xeon).", "r²SCAN relaxation in VASP, 128 runs (164 atoms): 961 to 6,635 s each on 16 vCPUs (AMD EPYC, Intel Xeon).", "HSE06 single point in VASP, 4 runs (164 atoms): 1,147 to 1,885 s each on 16 vCPUs (AMD EPYC, Intel Xeon)."]}